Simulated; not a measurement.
{"formula": "YAg2In", "space_group": "Fm-3m", "property": "Bader charges", "method": {"name": "r²SCAN, with Bader's analysis of the density", "program": "our DFT code", "known_error": "In our tests on over 100 crystals, our DFT code's and VASP's mean charges of an element differed by 0.01 e in the median, and by about 0.3 e at most, in perchlorates, where our DFT code's match a calculation with all the electrons."}, "notes": ["A Bader charge is not an oxidation state: in a salt it's usually smaller, and in an alloy it also counts how the atoms share the space.", "Our own script averages the atoms' charges, and gives any maximum of the density on a bond between two like atoms of a non-metal or metalloid to those atoms.", "Electrons between the atoms, as in an electride, count as an atom's unless the density has a maximum there."], "structure": {"cell": {"a": 6.952}, "sites": [["Y", "4a", 0, 0, 0], ["Ag", "8c", 0.25, 0.25, 0.25], ["In", "4b", 0.5, 0.5, 0.5]], "relaxed_in": "r²SCAN", "starting_structure": "a measured one from the Crystallography Open Database"}, "values": {"mean_charges_e": {"Y": 1.65, "Ag": -0.77, "In": -0.12}, "mean_basin_volumes_Å3": {"Y": 15.6, "Ag": 22.8, "In": 22.8}}, "ground_state": {"method": "r²SCAN", "program": "our DFT code", "energy_above_hull_meV_per_atom": 0, "magnetic_order": "none"}, "run_times": {"this_property": ["Our DFT code, r²SCAN single point with Bader charges (4 atoms, 14×14×14 k-mesh): 5 s on 4 vCPUs (AMD EPYC)."]}}